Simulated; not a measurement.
{"formula": "Rb5PdAuO2", "space_group": "P4/mmm", "property": "Bader charges", "method": {"name": "r²SCAN+rVV10, with Bader's analysis of the density", "program": "our DFT code", "known_error": "In our tests on over 100 crystals, our DFT code's and VASP's mean charges of an element differed by 0.01 e in the median, and by about 0.3 e at most, in perchlorates, where our DFT code's match a calculation with all the electrons."}, "notes": ["A Bader charge is not an oxidation state: in a salt it's usually smaller, and in an alloy it also counts how the atoms share the space.", "Our own script averages the atoms' charges, and gives any maximum of the density on a bond between two like atoms of a non-metal or metalloid to those atoms.", "Electrons between the atoms, as in an electride, count as an atom's unless the density has a maximum there.", "The values leave out spin–orbit coupling."], "structure": {"cell": {"a": 5.512, "c": 9.385}, "sites": [["Rb", "1a", 0, 0, 0], ["Rb", "4i", 0, 0.5, 0.2861], ["Pd", "1b", 0, 0, 0.5], ["Au", "1c", 0.5, 0.5, 0], ["O", "2g", 0, 0, 0.2821]], "relaxed_in": "r²SCAN+rVV10", "starting_structure": "a calculated one from the Alexandria database"}, "values": {"mean_charges_e": {"Rb": 0.76, "Pd": -0.29, "Au": -0.87, "O": -1.31}, "mean_basin_volumes_Å3": {"Rb": 30.2, "Pd": 37.5, "Au": 54.7, "O": 16.8}}, "ground_state": {"method": "r²SCAN+rVV10", "program": "our DFT code", "energy_above_hull_meV_per_atom": 57, "magnetic_order": "none"}, "notes_on_the_results": {"notes": ["The basins leave out 3% of the cell, where the density is under 0.001 electrons per bohr³.", "The remaining notes are on the crystal's structure and ground state.", "Spin–orbit coupling takes the ground state's density of states at the Fermi level from 0.43 to 0.25 per eV per atom."]}, "run_times": {"this_property": ["Our DFT code, r²SCAN+rVV10 single point with Bader charges (9 atoms, 300 k-points): 43 s on 4 vCPUs (Intel Xeon)."]}}